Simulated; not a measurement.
{"property": "core-level binding energies and their shifts (XPS)", "surface": "bare W(110)", "species": "What this step leaves on the surface.", "step": "Dissociative adsorption, on bare W(110): SiH₄ dissociates at its bond to H", "equation": "SiH₄ → SiH₃* + H*", "notation": "A star marks what is bound to the surface.", "molecules": ["SiH₄, silane"], "structure_from": "r²SCAN+rVV10 in our DFT code relaxed it, after a search with a learned potential. In that functional the step's energy is -3.52 eV, where a negative one is downhill. That doesn't show that the step occurs, and the product may have lower forms.", "series": ["Core levels after a step on several surfaces: SiH₄ dissociates at its bond to H, changing the surface", "Core levels after a step on bare W(110): MH₄ dissociates at its bond to H, changing the central atom M", "Core levels after a step on bare W(110): SiL₄ dissociates at its bond to L, changing the ligand L", "Core levels after a step on bare W(110): a precursor of Si dissociates at its bond to H, changing the rest of the precursor", "Core levels after a step on bare W(110): SiH₄ loses one H after another, the first as it arrives from the gas, changing the number of ligands already lost"], "slab": "The slab was cut from the bulk crystal, with 4 atomic layers. The lowest 2 are held at the bulk's places. Here its cell has 64 W, Si and 4 H in all, on 1.13 nm², which makes 0.88 of the added species per nm².", "definition": "A binding energy is the energy that takes one electron out of that atom's core shell, with the other electrons relaxed and the nuclei held, as in the main line of an X-ray photoelectron spectrum (XPS). It counts from the Fermi level. For a shift from a gas, the clean face's work function is added. A shift is this line less the other, so that a positive one is a higher binding energy. Its initial-state part is the change in the depth of the shell's Kohn–Sham level without a hole, and its final-state part is the rest, which is negative where the hole is better screened. Satellites, multiplets and vibrations are left out.", "method": "Plane-wave PAW DFT in VASP 6.6.1, in r²SCAN, RPBE and PBEsol, all on that one structure, with a cutoff of 450 eV, real-space projectors, Gaussian smearing of 0.15 eV, a Γ-centred 3×3 mesh, and the Coulomb kernel cut off across the vacuum. The PAW files are W_sv_GW, Si_GW and H. Each energy is the difference of two self-consistent total energies, with and without the hole (ΔSCF). The hole is spherical and has no spin, and the rest of the core is frozen. The runs have no spin. The electron goes to the Fermi level. Our own classical correction, for a charge and its mirror image with the calculated dipole, takes out the repulsion of the hole's periodic images. Charges are Bader's, from critic2, and count the hole's own. They're only a rough guide to a shift, since a hole makes its atom's basin swell, and the border between two atoms of one element moves easily. So a species' gain of Bader electrons overstates what the hole draws from the slab, most of all where its atom is bonded to the surface. A bond here is a distance within about 0.4 Å of the sum of two covalent radii. For H that is 0.3 Å, but one of the species' that bridges to the surface stays bonded until it's about a fifth further off than in the free molecule.", "scale": "The calculation gives only differences, so each functional is made to match one measured line of each element, which no shift depends on: Si 2p3/2 at 107.1 eV in SiH4 gas (our estimate from the 107.3 eV that Ozaki et al., 2016 give for Si 2p, which we take for the doublet's centre); W 4f7/2 at 31.4 eV from the Fermi level in tungsten (as given by the X-Ray Data Booklet).", "known_errors": "Our lab check was on faces of metals, clean and with atoms or small molecules. r²SCAN missed 19 measured shifts of the substrate's own top atoms by 0.07 eV on average, or 20% of their mean size (RPBE by 0.06 eV and PBEsol by 0.06 eV), and by 0.1 at most, and had the right sign in 15 of the 15 of 0.2 eV or more. It missed 34 binding energies by 0.20 eV on average, or 0.05% (RPBE by 0.26 eV and PBEsol by 0.27 eV), and by 0.7 at most. In a change of those from one species or surface to another it missed by 0.29 eV, or 23% of the changes' mean size. That met our own marks. It had no case like this one, with such a species on this sort of substrate, so these values' errors may be larger. On the molecules by which we chose the PAW files, r²SCAN's shifts differed on average from those of all-electron PySCF, whose whole core relaxes, by 0.18 eV for Si (7%; 6 molecules; 0.11 eV in the final-state part alone) and 0.07 eV for W (1%; 4 molecules; 0.03 eV in the final-state part alone). In tests on Al, Cu or Ru, a line moved by 0.02 eV on average and 0.07 at most with the holes twice as far apart, at the same coverage (6 holes, in PBEsol); by 0.01 eV on average and 0.02 at most with a finer k-mesh (6 holes, in PBEsol); by 0.04 eV on average and 0.14 at most with a cutoff of 600 eV and exact projectors (6 holes, in r²SCAN). At the top of a tall species the holes' distance moved one by 0.11 eV. No thicker slab of a metal was tested. No shift of a surface species from a free molecule was checked against measurements, and such a one also has the error of the face's vacuum level. The lines are for this coverage, and include the field of the species in the other cells. In three PBEsol tests outside metals, a quarter of the coverage moved a line by 0.14 to 0.37 eV, or 14 to 27% of the species' change to the vacuum level. A line also depends on its structure: bonds 0.02 Å shorter moved one molecule's Hf 4f by 0.22 eV.", "substrate": {"about": "Its own lines are of a hole in a supercell of 64 atoms of the bulk crystal, at the slab's calculated lattice. The scales' crystals have lattices of their own, so even a pure metal's line can differ a little from the one that sets its scale.", "binding_energy_eV": {"W 4f7/2": {"r²SCAN": 31.39, "RPBE": 31.39, "PBEsol": 31.39}}, "clean_face's_work_function_eV": {"r²SCAN": 4.92, "RPBE": 4.68, "PBEsol": 4.92}, "work_function_with_the_species_in_r²SCAN_eV": 4.75}, "lines": [{"line": "Si 2p3/2", "atom": "Si1", "which_is": "Si in SiH3, bonded to 3 H, and to 3 W of the surface", "atoms_like_it_with_itself": 1, "bond_lengths_ang": {"H": [1.48, 1.7, 1.76], "surface W": [2.49, 2.54, 2.57]}, "height_over_the_clean_face's_outermost_heavy_atom_ang": 1.9, "binding_energy_eV": {"r²SCAN": 99.67, "RPBE": 99.72, "PBEsol": 99.76}, "shifts": [{"from": "free SiH4's Si bonded to 4 H", "eV": {"r²SCAN": -2.52, "RPBE": -2.7, "PBEsol": -2.42}, "initial-state_part_in_r²SCAN_eV": 1.22, "final-state_part_in_r²SCAN_eV": -3.74}], "in_r²SCAN": {"bader_charge_without_and_with_the_hole_e": [1.21, 0.19], "species'_gain_of_bader_electrons_with_the_hole": 1.17, "correction_for_the_hole's_images_already_included_eV": 0.0}}, {"line": "W 4f7/2", "atom": "W2", "which_is": "surface W bonded to H and 10 W, and to Si of the species", "atoms_like_it_with_itself": 3, "bond_lengths_ang": {"H": [2.0], "W": "2.72 to 3.23", "species Si": [2.49]}, "height_over_the_clean_face's_outermost_heavy_atom_ang": 0.0, "binding_energy_eV": {"r²SCAN": 31.1, "RPBE": 31.11, "PBEsol": 31.11}, "shifts": [{"from": "the substrate's own line", "eV": {"r²SCAN": -0.29, "RPBE": -0.28, "PBEsol": -0.29}, "initial-state_part_in_r²SCAN_eV": -0.18, "final-state_part_in_r²SCAN_eV": -0.11}], "in_r²SCAN": {"bader_charge_without_and_with_the_hole_e": [0.13, -0.51], "range_of_the_like_atoms'_initial-state_shifts_from_this_one_eV": [-0.07, 0.0], "correction_for_the_hole's_images_already_included_eV": 0.0}}, {"line": "W 4f7/2", "atom": "W3", "which_is": "surface W bonded to H and 10 W", "atoms_like_it_with_itself": 2, "bond_lengths_ang": {"H": [1.93], "W": "2.67 to 3.18"}, "height_over_the_clean_face's_outermost_heavy_atom_ang": 0.0, "binding_energy_eV": {"r²SCAN": 31.22, "RPBE": 31.22, "PBEsol": 31.23}, "shifts": [{"from": "the substrate's own line", "eV": {"r²SCAN": -0.17, "RPBE": -0.17, "PBEsol": -0.16}, "initial-state_part_in_r²SCAN_eV": -0.03, "final-state_part_in_r²SCAN_eV": -0.14}], "in_r²SCAN": {"bader_charge_without_and_with_the_hole_e": [0.13, -0.45], "correction_for_the_hole's_images_already_included_eV": 0.0}}], "agreement_of_the_functionals": {"shifts_whose_sign_they_agree_on": 3, "shifts_whose_sign_they_disagree_on": 0, "their_mean_span": "0.10 eV, or 10% of the shifts' mean size"}, "clean_face's_top_atoms'_binding_energies_in_r²SCAN_eV": ["W bonded to 10 W, 0.0 Å deep: 31.16", "W bonded to 14 W, 2.2 Å deep: 31.40"], "structure": {"about": "In Å, with z along the outward normal. The atoms with lines are numbered, and the rest of the species and the slab's nearest atoms follow.", "cell_ang": [[10.951, 0.0, 0.0], [-3.65, 10.325, 0.0], [0.0, 0.0, 21.0]], "atoms": ["Si1 0.00 0.00 0.00", "W2 -0.51 -1.58 -1.86", "W3 -3.27 -1.52 -1.89", "H 1.31 1.07 -0.02", "H -1.36 1.12 0.02", "H 0.02 -0.13 1.48", "W -1.46 1.09 -1.80", "W 1.35 1.06 -1.86", "H -1.97 -2.44 -0.80", "W -4.16 -2.82 -4.05", "W -2.33 -0.26 -4.05", "W -1.42 -2.85 -4.08", "W -6.00 -1.53 -1.89", "W -4.17 1.05 -1.88", "W 0.45 -4.14 -1.89", "W 0.40 -0.24 -4.06", "W 2.23 -1.56 -1.86", "W -2.31 -4.12 -1.89", "W -5.07 -0.24 -4.06", "W 1.32 -2.82 -4.05", "W -5.07 -4.10 -1.89", "W -2.32 3.63 -1.88", "W 0.41 3.65 -1.91", "W -6.87 1.04 -1.89"]}, "run_times": ["the ground state of a slab in VASP, in PBEsol and then RPBE and then r²SCAN (69 atoms): 3,266 s on 16 vCPUs (AMD EPYC).", "a core hole of a slab in VASP, in PBEsol and then RPBE and then r²SCAN, 3 runs (69 atoms): 3,475 to 10,602 s each on 16 vCPUs (AMD EPYC, Intel Xeon)."]}